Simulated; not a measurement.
{"formula": "LaAg2F8", "space_group": "I422", "property": "electric field gradients and quadrupole couplings", "method": {"name": "r²SCAN", "program": "dft", "known_error": "In our tests on 74 crystals, none a known magnet or with a U, 83 quadrupole couplings lay typically 10% from the measured ones, but small ones can be far off, and in four salts with nearly degenerate d orbitals Fe's Mössbauer splittings were mostly 1.6 to 3 times too large."}, "notes": ["The gradients are for atoms at rest. Vzz is the tensor's principal value of largest size. A coupling is the size of eQVzz/h, for the isotope's tabulated quadrupole moment Q (Stone, IAEA, INDC(NDS)-0833, 2021).", "The gradients are those of the magnetic state, whose order, uneven filling of the orbitals or slight distortion can give a site a gradient or an asymmetry that the structure's symmetry forbids. Where it makes a site's atoms differ, the largest is given. An NQR line leaves out the hyperfine field of that order, which would split it.", "The remaining notes are on the crystal's structure and ground state.", "Without a U, r²SCAN can turn an insulating oxide or halide with moments into a metal.", "r²SCAN can give a metal moments that are too large, or that the real one lacks, and can choose the wrong order."], "caution": "Some of these results are doubtful; see the notes after them.", "values": {"sites": {"Ag": {"Vzz_1e21_V_per_m2": -16.1, "asymmetry": 0.1}, "La": {"Vzz_1e21_V_per_m2": -0.44, "asymmetry": 0.0, "Vzz_axis": "along c", "isotope": "139La", "quadrupole_coupling_size_MHz": 2.18, "highest_NQR_line_MHz": 0.467}, "F": {"Vzz_1e21_V_per_m2": 15.4, "asymmetry": 0.09}}}, "structure": {"cell": {"a": 5.62, "c": 11.165}, "sites": [["Ag", "4d", 0, 0.5, 0.25], ["La", "2a", 0, 0, 0], ["F", "16k", 0.1709, 0.3073, 0.8738]], "relaxed_in": "r²SCAN", "starting_structure": "a calculated one from the Alexandria database"}, "ground_state": {"method": "r²SCAN", "program": "dft", "energy_above_hull_meV_per_atom": 75, "magnetic_order": "ferromagnetic", "kind_of_order_is_decided_in_this_method": false}, "notes_on_the_results": {"notes": ["At Ag and F, a coarser mesh of k-points may change the gradient by up to a quarter, or by 0.04 × 10²¹ V/m² where it is small.", "The remaining notes are on the crystal's structure and ground state.", "The magnetic order is undecided, since the lowest states are too close to rank with confidence.", "The ground state's Fermi level lies about 0.2 eV above a gap of about 1.0 eV, with 1 electron between them for every 11 atoms, and about 0.1 eV below a gap of about 0.4 eV, with 1 hole between them for every 11 atoms."]}, "run_times": {"this_property": ["r²SCAN single point with electric field gradients, 2 runs (11 atoms, spin-polarised): 19 s (1,024 k-points) and 23 s (600 k-points) on 16 vCPUs (AMD EPYC)."]}}